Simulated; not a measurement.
{"material": "amorphous Sc₀.₇Tm₀.₃O₁.₅ on 4H-SiC", "family": "amorphous insulators on GaN and silicon carbide", "design": {"channel": "4H-SiC", "host": "Sc", "guest": "Tm", "share": 0.3, "nitrogen": 0}, "what": "one cell of amorphous Sc₀.₇Tm₀.₃O₁.₅", "formula": "Sc28Tm12O60", "method": "Quenched from the melt with the learned potential PET-MAD, which also gave the vibrations, and relaxed with its cell in r²SCAN (our DFT code). The gap with vibrations is from one snapshot, so its difference from the gap at rest is noisy. A gap is at Γ. It passes over one filled level for every 20 anions, and up to as many empty ones that are spread over fewer than ten atoms. Our DFT code is version 0.2.0, and VASP is version 6.6.1, in our patched build r10. PET-MAD gives forces in two ways, as the gradient of its energy and by a quicker direct prediction, which needn't agree with it. This cell was quenched with the gradient, and the glasses in the method's own check against measurements with the direct forces. The optical permittivity is from r²SCAN in VASP.", "check_against_measurements": {"summary": "Barriers for holes were compared with 18 photoemission values from three groups, mostly of simple oxides on GaN. A change of insulator within one group's values was 0.63 eV off, against 1.03 eV for predicting no change, but among the metal oxides alone it was hardly better than predicting no change. Barriers for electrons failed the same check (1.6 eV off, no better than no change), and oxynitrides, the interface's own dipole and the other properties are unchecked.", "properties": {"barrier for holes": {"bar": "missed, with an error in a change of 0.63 eV, where 0.5 was allowed and predicting no change gives 1.03", "least_change_taken_as_resolved": "0.65 eV"}}, "failed": {"barrier for electrons": "an error in a change of 1.63 eV, against a bar of 0.50 and 1.60 for predicting no change"}}, "known_limit": "Against 12 measured cases on GaN and SiC, ten of this method's conduction edges were within about 0.8 eV, as often high as low. MgO's was about 3 eV too low, and that of an oxide of Al and Ti 1.5 eV too high. So a change in the barrier for electrons between insulators was no better than predicting none. Where our DFT code holds a lanthanide's 4f shell in the core, it uses pslibrary's PAW files with an added f projector. That projector was set by agreement with VASP, so a repeat in VASP isn't wholly independent.", "caveats": ["The learned potential treated Tm as Lu. DFT has Tm with its 4f shell in the core, so the edges leave out any 4f levels.", "By our own rule, a cell is partly crystallised if its cations' strongest Bragg peak is over half a perfect crystal's. Glassy ones have 0.15 to 0.4 of it, and some lie between.", "The hybrid's gaps of these glasses can miss those of real films by about 2 eV either way. Silica's is 9.9 eV against a measured 8.9 (Afanas'ev and Stesmans, 2000), and MgO's barriers on GaN are 2.3 eV for holes and 0.1 for electrons, against a measured 1.2 and 2.8 (Supardan and colleagues, 2019)."], "quench_ps": 14.7, "partly_crystallised": false, "density_g_cm3": 5.472, "optical_permittivity_zz": 3.987, "gap_ev": {"r2scan": 4.385, "hse06": 5.56, "dielectric_dependent_pbe0": 6.322, "dielectric_dependent_pbe0_with_vibrations": 6.11}, "cations": {"Sc": {"anions_around": 5.75, "median_bond_angstrom": 2.099}, "Tm": {"anions_around": 6.583, "median_bond_angstrom": 2.252}}, "largest_force_left_ev_angstrom": 0.014, "structure_from_learned_potential": {"lattice_angstrom": [[10.897, 0.0, 0.0], [0.0, 10.897, 0.0], [0.0, 0.0, 10.897]], "sites_fractional": [["O", 0.7539, 0.4385, 0.2227], ["Sc", 0.3197, 0.1813, 0.3836], ["Sc", 0.3001, 0.7576, 0.6335], ["O", 0.5252, 0.0279, 0.1452], ["Sc", 0.0566, 0.0089, 0.9584], ["O", 0.3031, 0.5486, 0.3156], ["Tm", 0.7548, 0.0245, 0.9807], ["Sc", 0.0569, 0.1966, 0.5686], ["O", 0.2036, 0.128, 0.9829], ["Tm", 0.8233, 0.3143, 0.085], ["Sc", 0.0124, 0.8173, 0.4775], ["O", 0.9299, 0.9012, 0.6319], ["O", 0.3712, 0.6977, 0.8003], ["O", 0.5213, 0.5189, 0.2087], ["O", 0.3748, 0.1583, 0.7695], ["Sc", 0.1686, 0.6501, 0.2408], ["O", 0.4125, 0.2783, 0.009], ["O", 0.671, 0.4193, 0.9634], ["Sc", 0.5871, 0.7134, 0.8668], ["O", 0.4642, 0.0774, 0.4288], ["O", 0.2513, 0.5867, 0.069], ["Sc", 0.1783, 0.9262, 0.2125], ["O", 0.1032, 0.8418, 0.0623], ["O", 0.7821, 0.6735, 0.2036], ["O", 0.0964, 0.1672, 0.7461], ["O", 0.6825, 0.8276, 0.5221], ["O", 0.3826, 0.9286, 0.6579], ["O", 0.1389, 0.4056, 0.8319], ["O", 0.6297, 0.5861, 0.729], ["Sc", 0.6045, 0.4057, 0.3324], ["Tm", 0.9028, 0.7613, 0.0604], ["Tm", 0.2606, 0.7707, 0.964], ["O", 0.7076, 0.0243, 0.3737], ["O", 0.1113, 0.725, 0.6131], ["O", 0.6157, 0.1419, 0.8971], ["O", 0.0713, 0.5485, 0.3898], ["Tm", 0.7537, 0.8322, 0.3211], ["O", 0.098, 0.3687, 0.559], ["Sc", 0.4901, 0.851, 0.1196], ["Tm", 0.48, 0.4743, 0.631], ["O", 0.3943, 0.4197, 0.8085], ["O", 0.7627, 0.6559, 0.9506], ["O", 0.1808, 0.3556, 0.0595], ["Sc", 0.1257, 0.2177, 0.1664], ["Sc", 0.7937, 0.9962, 0.5479], ["O", 0.1563, 0.9097, 0.8121], ["Tm", 0.5099, 0.0048, 0.8028], ["Sc", 0.5173, 0.9153, 0.5038], ["Sc", 0.7951, 0.5161, 0.8342], ["O", 0.1139, 0.6526, 0.8707], ["Sc", 0.2564, 0.5416, 0.7852], ["Tm", 0.3507, 0.4166, 0.1609], ["O", 0.3873, 0.3238, 0.5142], ["Sc", 0.6643, 0.5692, 0.0988], ["O", 0.3898, 0.9352, 0.9664], ["O", 0.6469, 0.2625, 0.4459], ["Sc", 0.2669, 0.2779, 0.8851], ["Tm", 0.459, 0.6614, 0.3397], ["O", 0.9128, 0.895, 0.908], ["O", 0.2762, 0.0893, 0.2235], ["O", 0.9175, 0.9478, 0.3963], ["O", 0.4115, 0.7627, 0.4952], ["Sc", 0.5896, 0.1283, 0.2814], ["Sc", 0.7725, 0.3179, 0.5745], ["O", 0.1317, 0.8065, 0.337], ["O", 0.6128, 0.0415, 0.6292], ["Sc", 0.9834, 0.2924, 0.8348], ["O", 0.6068, 0.3234, 0.6837], ["Sc", 0.3798, 0.0999, 0.0622], ["Sc", 0.0917, 0.5105, 0.0012], ["Tm", 0.9961, 0.5337, 0.5797], ["Sc", 0.0029, 0.7951, 0.7627], ["Sc", 0.5491, 0.3092, 0.8773], ["Sc", 0.8951, 0.5507, 0.3039], ["O", 0.7304, 0.1589, 0.1512], ["O", 0.8778, 0.697, 0.4313], ["O", 0.3226, 0.799, 0.1783], ["O", 0.88, 0.6386, 0.7065], ["Sc", 0.5211, 0.1967, 0.57], ["O", 0.8125, 0.9169, 0.1452], ["O", 0.9108, 0.1608, 0.9503], ["Sc", 0.2287, 0.441, 0.4484], ["O", 0.8754, 0.1682, 0.5489], ["O", 0.8781, 0.3816, 0.7163], ["O", 0.2941, 0.5527, 0.605], ["O", 0.0434, 0.0463, 0.1566], ["Sc", 0.2407, 0.0451, 0.705], ["O", 0.6382, 0.8841, 0.8845], ["O", 0.9232, 0.4302, 0.9537], ["O", 0.5746, 0.5456, 0.4624], ["O", 0.0081, 0.6003, 0.1497], ["Tm", 0.7307, 0.6454, 0.5655], ["O", 0.9575, 0.266, 0.2214], ["O", 0.2194, 0.3158, 0.3059], ["Tm", 0.8783, 0.082, 0.2585], ["O", 0.5613, 0.8166, 0.29], ["O", 0.5299, 0.6902, 0.0331], ["O", 0.8276, 0.4719, 0.4853], ["O", 0.2029, 0.0984, 0.5199], ["O", 0.4745, 0.2806, 0.2655]]}, "structure_after_r2scan": {"lattice_angstrom": [[10.846, -0.202, 0.054], [-0.202, 11.06, -0.071], [0.054, -0.071, 10.745]], "sites_fractional": [["O", 0.7558, 0.4386, 0.2257], ["Sc", 0.3255, 0.1865, 0.3781], ["Sc", 0.301, 0.7523, 0.6338], ["O", 0.5283, 0.027, 0.1428], ["Sc", 0.054, 0.0114, 0.956], ["O", 0.3054, 0.5524, 0.3121], ["Tm", 0.7486, 0.0246, 0.9873], ["Sc", 0.0583, 0.1955, 0.569], ["O", 0.2062, 0.1283, 0.9821], ["Tm", 0.8245, 0.3131, 0.0889], ["Sc", 0.0121, 0.822, 0.4788], ["O", 0.9299, 0.9019, 0.6356], ["O", 0.3795, 0.703, 0.8046], ["O", 0.5222, 0.51, 0.2076], ["O", 0.3818, 0.1573, 0.7563], ["Sc", 0.1733, 0.6552, 0.2423], ["O", 0.4081, 0.2802, 0.0058], ["O", 0.6721, 0.4154, 0.9644], ["Sc", 0.5866, 0.7104, 0.8712], ["O", 0.4597, 0.0767, 0.431], ["O", 0.2551, 0.5854, 0.0591], ["Sc", 0.1747, 0.93, 0.2112], ["O", 0.0973, 0.8477, 0.059], ["O", 0.7792, 0.6729, 0.2065], ["O", 0.1054, 0.1737, 0.749], ["O", 0.6817, 0.825, 0.5261], ["O", 0.3754, 0.9266, 0.652], ["O", 0.1393, 0.4091, 0.8265], ["O", 0.6302, 0.5818, 0.7329], ["Sc", 0.6009, 0.3986, 0.3323], ["Tm", 0.9013, 0.7647, 0.0616], ["Tm", 0.255, 0.7769, 0.9623], ["O", 0.7031, 0.0203, 0.3805], ["O", 0.1112, 0.7307, 0.6109], ["O", 0.6052, 0.1374, 0.9034], ["O", 0.075, 0.5513, 0.3923], ["Tm", 0.7535, 0.8317, 0.3233], ["O", 0.0947, 0.3654, 0.5517], ["Sc", 0.4862, 0.8533, 0.1207], ["Tm", 0.4801, 0.4696, 0.6306], ["O", 0.3963, 0.418, 0.8112], ["O", 0.764, 0.6533, 0.9511], ["O", 0.1747, 0.3558, 0.0509], ["Sc", 0.127, 0.2177, 0.1615], ["Sc", 0.7924, 0.9949, 0.5544], ["O", 0.1531, 0.9141, 0.8125], ["Tm", 0.5046, 0.9968, 0.8021], ["Sc", 0.5197, 0.9134, 0.4941], ["Sc", 0.7929, 0.5135, 0.8336], ["O", 0.1132, 0.6534, 0.8677], ["Sc", 0.267, 0.5424, 0.7983], ["Tm", 0.3473, 0.4186, 0.1532], ["O", 0.392, 0.325, 0.5105], ["Sc", 0.6669, 0.5647, 0.0988], ["O", 0.3855, 0.9383, 0.9669], ["O", 0.6474, 0.2598, 0.4428], ["Sc", 0.2613, 0.2756, 0.8765], ["Tm", 0.4706, 0.6548, 0.3399], ["O", 0.9078, 0.8956, 0.9086], ["O", 0.2766, 0.0907, 0.2202], ["O", 0.9158, 0.949, 0.3999], ["O", 0.4177, 0.7538, 0.4977], ["Sc", 0.5913, 0.125, 0.2863], ["Sc", 0.7759, 0.3182, 0.5694], ["O", 0.1299, 0.8089, 0.3358], ["O", 0.6116, 0.0405, 0.6288], ["Sc", 0.9818, 0.2954, 0.8338], ["O", 0.6081, 0.3234, 0.6829], ["Sc", 0.3855, 0.1045, 0.0614], ["Sc", 0.089, 0.5129, 0.0002], ["Tm", 0.0056, 0.534, 0.5877], ["Sc", 0.0007, 0.7961, 0.7635], ["Sc", 0.5483, 0.3038, 0.8763], ["Sc", 0.8961, 0.5549, 0.3082], ["O", 0.734, 0.1558, 0.1559], ["O", 0.8779, 0.7016, 0.4296], ["O", 0.313, 0.8011, 0.1711], ["O", 0.8821, 0.6379, 0.7089], ["Sc", 0.5165, 0.1913, 0.578], ["O", 0.8104, 0.9178, 0.1482], ["O", 0.9083, 0.1618, 0.9489], ["Sc", 0.2273, 0.4421, 0.4442], ["O", 0.8749, 0.1682, 0.5495], ["O", 0.8789, 0.3832, 0.716], ["O", 0.2912, 0.5496, 0.612], ["O", 0.0413, 0.0478, 0.1575], ["Sc", 0.2394, 0.0432, 0.696], ["O", 0.6326, 0.8823, 0.8861], ["O", 0.922, 0.4294, 0.9537], ["O", 0.5796, 0.5428, 0.462], ["O", 0.0103, 0.606, 0.1507], ["Tm", 0.7346, 0.646, 0.5686], ["O", 0.9606, 0.2659, 0.2224], ["O", 0.2254, 0.3184, 0.299], ["Tm", 0.8795, 0.0847, 0.266], ["O", 0.5547, 0.8247, 0.2961], ["O", 0.5357, 0.6913, 0.0441], ["O", 0.8331, 0.4765, 0.4886], ["O", 0.1996, 0.0996, 0.5147], ["O", 0.4746, 0.2712, 0.2598]]}, "run_times": ["r²SCAN and HSE06 on the channel's crystal in our DFT code (8 atoms): 8 s on 16 vCPUs (Intel Xeon).", "melt and quench of the insulator on the channel with PET-MAD, 10 runs (280 atoms): 1,234 to 3,355 s each on 16 vCPUs (AMD EPYC).", "r²SCAN relaxation of the stack in our DFT code, 10 runs (376 atoms): 330 to 681 s each on 16 vCPUs (Intel Xeon).", "melt, quench and vibrations of the glass with PET-MAD, on its energy's gradient, 6 runs (100 atoms): 2,823 to 3,240 s each on 4 vCPUs (AMD EPYC).", "r²SCAN relaxation of the glass in our DFT code, 6 runs (100 atoms): 106 to 301 s each on 16 vCPUs (AMD EPYC, Intel Xeon).", "levels of the glass in our DFT code, once with HSE06 and twice with dielectric-dependent PBE0, 6 runs (100 atoms): 223 to 428 s each on 16 vCPUs (AMD EPYC, Intel Xeon)."]}